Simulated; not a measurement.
{"step": "H2O2* → 2 OH*", "covered_by": "(MeCp)*, 3 in the cell, or 1.9 a nm²", "abbreviations": {"MeCp": "methylcyclopentadienyl, C6H7"}, "face": "Ir(111)", "about": "Part of a network of reactions for the thermal atomic layer deposition of Ir on itself. The slab was cut from the crystal at rev-vdW-DF2's lattice (a = 3.859 Å), and is 11.1 Å thick, with its lowest 67% of atoms held. In rev-vdW-DF2's tests of this slab with Cl, CO and an adatom, a finer k-mesh than the energies' moved an energy of adsorption by up to 0.02 eV (1.0%), a wider cell (where the site was the same) by 0.05 eV (2.3%), and more held layers by 0.06 eV (2.9%), where the percentages are of those energies' mean size.", "method": "Plane-wave PAW DFT in our DFT code. rev-vdW-DF2 made the structures and vibrations, from starts that learned potentials proposed, and r²SCAN+rVV10, optB88-vdW and RPBE are single points on those structures. optB88-vdW is close kin to rev-vdW-DF2, so their agreement shows little. RPBE has no dispersion, so it binds large fragments too weakly, to the slab and to each other. A star marks what is adsorbed. Energies are electronic, with no zero-point energy unless they say so. PET-MAD ran with D3 dispersion. The slab is Ir150, with its lowest 100 atoms held, in a cell of 1.61 nm² by 27.5 Å, with a dipole correction. Its k-mesh is 2×2 shifted for structures and 3×3 shifted for energies, which are extrapolated from a Gaussian smearing of 0.2 eV. Each energy had a search for lower electronic states. rev-vdW-DF2's also tested for a magnet, and the other methods have spin only where it found one. In a bond or a structure the slab's atoms are marked (s) and the layer's (l), and z is from the slab's highest atom under the layer alone. Atoms count as bonded within 1.22 times the sum of their covalent radii plus 0.1 Å, and hollows of different stacking aren't told apart. Wavenumbers are with the slab held still, so by the reduced mass the stretch of a bond to one of its atoms is too low, by up to about half where that atom is much the lighter. The layer is held still too, so the stretch of a heavy atom's bond to one of its light atoms can be several times too low. The layer's copies are spectators, and whatever the equation names is added to them. Every structure has that same count, which stay whole on the slab but are arranged anew, and its energy is taken against the layer alone, as its own search arranged it, which needn't be the lowest way. What is added can squeeze the spectators into the rest of a small cell, which can cost more than on a wide face at this coverage. Only a metal atom that is added, bare or in a complex, may bond to spectators, and not if one of its ligands is their like. Any other bond to one counts as another species, and so as another step. Whether such a layer would form, or last at a process's temperature, isn't tested here. Each reactant and product is at its lowest found, in a cell of its own with the whole layer.", "the_layer_alone_in_rev-vdW-DF2": {"copies_by_their_bonds": {"C to 1 Ir (×5)": 3}}, "search": "The learned potential PET-MAD began 18 scans and 40 guesses with the bonds half made, tried tops in 64 further arrangements of the spectators, and refined the lowest. DFT tried 3 of its lowest paths, and a lower one may exist. Moves between sites, of the spectators too, are taken to be faster than the step.", "known_errors": ["Against 15 barriers of small molecules on Ru, Rh, Ir and NiAl, derived from measurements (three are those of functionals that match molecular beams, one of them RPBE), the mean absolute error was 0.41 eV (46% of the mean size) in rev-vdW-DF2, 0.50 (55%) in r²SCAN+rVV10, 0.35 (39%) in optB88-vdW and 0.16 (18%) in RPBE. On average rev-vdW-DF2 put the 7 from the gas 0.56 eV (77%) too low, the 5 splittings on the surface 0.29 eV (31%) too low and the 3 recombinations 0.28 eV (22%) too high. In rev-vdW-DF2, 29 differences between them of over 0.2 eV (0.87 on average) were 58% off, and 86% had the right sign. So rev-vdW-DF2 missed our pass mark (0.2 eV and 25%, with differences under 50% off and 85% right in sign). RPBE met it. Trends between faces are barely tested. No measured case had a halogen, a precursor or a large ligand, or was on Mo or a silicide.", "That check is of clean faces. Among spectators only two values were checked, water's binding among O on Ru and CO's barrier to burning among O on Rh (with 0.44 of a layer, against the measured 0.5), and the mean absolute error was 0.18 eV (20% of the mean size) in rev-vdW-DF2, 0.33 (37%) in r²SCAN+rVV10, 0.18 (21%) in optB88-vdW and 0.27 (30%) in RPBE. These are too few for a pass.", "A lower arrangement may exist. A fragment that is no step's reactant has seldom had such a start.", "Of 161 random states and tops on covered faces, a search twice as long from another seed found one lower by over 0.1 eV for 29 (18%), by 1.12 eV at most, and only a higher one for 25. It found one for 1 of the 2 that had none.", "In 14 random cases with no spin in the narrower cells, VASP's r²SCAN+rVV10 gave the saddles' heights over their two ends within 0.008 eV of this program's on average (1.0% of their mean size), and 0.04 eV at worst."], "outcome": "In DFT a rough band between a minimum of the reactants and one of the products showed no saddle above both, so the top is the highest minimum on it.", "top_above_the_reactants_eV": {"covered": {"rev-vdW-DF2": 0.0, "r²SCAN+rVV10": 0.0, "optB88-vdW": 0.0, "RPBE": 0.0, "range": "0.00 eV, of values near zero (0.00 eV without RPBE)"}, "clean": {"rev-vdW-DF2": 0.07, "r²SCAN+rVV10": 0.11, "optB88-vdW": 0.07, "RPBE": 0.14}}, "top_above_the_free_molecule_eV": {"covered": {"rev-vdW-DF2": -0.7, "r²SCAN+rVV10": -0.84, "optB88-vdW": -0.73, "RPBE": 0.02, "range": "0.86 eV, 150% of their mean size (0.14 eV without RPBE)", "signs": "too near zero to tell"}, "clean": {"rev-vdW-DF2": -0.59, "r²SCAN+rVV10": -0.73, "optB88-vdW": -0.6, "RPBE": 0.07}}, "top_above_the_products_eV": {"covered": {"rev-vdW-DF2": 2.52, "r²SCAN+rVV10": 2.73, "optB88-vdW": 2.55, "RPBE": 2.26, "range": "0.47 eV, 19% of their mean size (0.21 eV without RPBE)"}, "clean": {"rev-vdW-DF2": 2.45, "r²SCAN+rVV10": 2.7, "optB88-vdW": 2.44, "RPBE": 2.22}}, "reaction_energy_eV": {"covered": {"rev-vdW-DF2": -2.52, "r²SCAN+rVV10": -2.73, "optB88-vdW": -2.55, "RPBE": -2.26, "range": "0.47 eV, 19% of their mean size (0.21 eV without RPBE)", "signs": "agree"}, "clean": {"rev-vdW-DF2": -2.38, "r²SCAN+rVV10": -2.59, "optB88-vdW": -2.38, "RPBE": -2.07}}, "rise_of_the_top_from_the_clean_face_eV": {"rev-vdW-DF2": -0.11, "r²SCAN+rVV10": -0.11, "optB88-vdW": -0.13, "RPBE": -0.05, "range": "0.08 eV, of values near zero (0.02 eV without RPBE)", "signs": "agree"}, "rates": {"about": "By transition-state theory, at kT/h over the highest in free energy of the top and the two sides, with no tunnelling, diffusion or count of equivalent paths. Where two fragments meet, a constant is per site, and is to be multiplied by both coverages. The adsorbate's atoms vibrate harmonically on a rigid slab, with imaginary modes and those under 50 cm⁻¹ raised to that, which understates the entropy of what is loosely bound. They leave out the layer's own vibrations and the entropy of its arrangements.", "°C": [200, 300, 400], "forward": {"rev-vdW-DF2_zero_point_change_to_the_top_eV": 0.0, "rev-vdW-DF2_prefactor_over_the_top_at_300_°C_per_s": "1.2e+13", "log10_rate_constant_per_s": {"rev-vdW-DF2": [13.0, 13.1, 13.1], "r²SCAN+rVV10": [13.0, 13.1, 13.1], "optB88-vdW": [13.0, 13.1, 13.1], "RPBE": [13.0, 13.0, 13.1], "range": [0.0, 0.1, 0.0], "range_without_RPBE": [0.0, 0.0, 0.0]}}, "backward": {"rev-vdW-DF2_zero_point_change_to_the_top_eV": 0.02, "rev-vdW-DF2_prefactor_over_the_top_at_300_°C_per_s": "2.6e+13", "log10_rate_constant_per_s": {"rev-vdW-DF2": [-13.6, -8.9, -5.5], "r²SCAN+rVV10": [-15.9, -10.8, -7.1], "optB88-vdW": [-14.0, -9.1, -5.7], "RPBE": [-10.9, -6.6, -3.6], "range": [5.0, 4.2, 3.5], "range_without_RPBE": [2.3, 1.9, 1.6]}}, "from_the_gas": {"about": "Of an ideal gas that is trapped at every collision, and then either leaves or takes this step, on 15 sites a nm². It assumes a free way to where the path begins, which may be a ready hole in the layer, so the real chance may be orders of magnitude lower.", "collisions_per_site_and_s_at_10_Pa": [14000.0, 13000.0, 12000.0], "log10_chance_per_collision_if_the_way_in_is_free": {"rev-vdW-DF2": [0.0, 0.0, 0.0], "r²SCAN+rVV10": [0.0, 0.0, 0.0], "optB88-vdW": [0.0, 0.0, 0.0], "RPBE": [-3.5, -3.2, -3.0], "range": [3.5, 3.2, 3.0], "range_without_RPBE": [0.0, 0.0, 0.0]}}}, "in_rev-vdW-DF2": {"apart": {"H2O2*": "O to 1 Ir", "OH*": "O to 1 Ir"}, "along_the_path": {"before": {"eV_against_the_top_on_the_structures_mesh": 0.0, "parting_O1–O3_Å": 1.49, "bonded": "O to 1 Ir"}, "top": {"eV_against_the_top_on_the_structures_mesh": 0.0, "parting_O1–O3_Å": 1.49, "bonded": "O to 1 Ir"}, "after": {"eV_against_the_top_on_the_structures_mesh": -2.3, "parting_O1–O3_Å": 2.62, "bonded": "O to 1 Ir (×2)"}}, "at_the_top": {"bonds_to_the_slab_Å": {"O1–Ir(s)": [2.33]}, "own_bonds_Å": {"O1–H2": 0.99, "O1–O3": 1.49, "O3–H4": 1.01}, "bader_charge_e": -0.08, "bader_charges_e": {"O1": -0.58, "H2": 0.55, "O3": -0.56, "H4": 0.51}, "work_function_eV": {"the_layer_alone": 4.01, "with_it": 4.14}, "wavenumbers_cm-1": "75 85 139 143 247 386 583 689 1215 1362 3039 3316", "to_the_nearest_spectators_Å": ["O1–H(l) 2.48", "O3–H(l) 2.74", "H4–H(l) 2.89"], "structure_Å": "O1 0.00 0.00 2.14; H2 -0.98 0.17 2.09; O3 0.06 -1.34 2.79; H4 0.10 -1.91 1.96; Ir(s) 0.20 -0.05 -0.18; H(l) 2.16 1.19 2.37; H(l) -2.47 -2.33 2.41; H(l) 1.81 -4.19 2.49"}}, "notes": ["Some of the clean face's values are from a cell of another width."], "doubts": ["The barrier to getting through the layer from the gas has no estimate here, and may be what limits this step."], "notes_on_the_results": {"doubts": ["Another path has a saddle in rev-vdW-DF2, at +0.04 eV from this top."]}, "run_times": ["a search for a fragment's layers with the learned potential PET-MAD (241 atoms): 2,875 s on 16 vCPUs (AMD EPYC).", "anneals by molecular dynamics, and relaxations with a learned potential, and not DFT (189 atoms): 151 s on one shared H100.", "relaxations with a learned potential, and not DFT (189 atoms): 2 s on one shared H100.", "rev-vdW-DF2 relaxation of a slab in our DFT code, 4 runs (189 atoms): 233 to 504 s each on 16 vCPUs (AMD EPYC).", "a run of our DFT code that needed more memory, 3 runs (189 to 193 atoms): 253 to 425 s each on 16 vCPUs (AMD EPYC, Intel Xeon).", "rev-vdW-DF2 single point on a slab in our DFT code, with a search for lower electronic states, 3 runs (189 to 193 atoms): 839 to 928 s each on 32 vCPUs (AMD EPYC).", "a search for a fragment's poses with the learned potential PET-MAD (154 atoms): 381 s on 16 vCPUs (AMD EPYC).", "a search for a step's saddles with the learned potential PET-MAD, 2 runs (154 to 193 atoms): 4,136 to 5,590 s each on 16 vCPUs (Intel Xeon).", "a search for a fragment's poses among spectators with the learned potential PET-MAD (193 atoms): 987 s on 16 vCPUs (Intel Xeon).", "rev-vdW-DF2 search for a saddle and its ends in our DFT code, with the learned potential PET-MAD choosing the steps (193 atoms): 14,686 s on 16 vCPUs (Intel Xeon).", "r²SCAN+rVV10 single point on a slab in our DFT code, with a search for lower electronic states, 2 runs (189 to 193 atoms): 666 to 792 s each on 16 vCPUs (AMD EPYC).", "optB88-vdW single point on a slab in our DFT code, with a search for lower electronic states, 2 runs (189 to 193 atoms): 238 to 386 s each on 16 vCPUs (AMD EPYC, Intel Xeon).", "RPBE single point on a slab in our DFT code, with a search for lower electronic states, 2 runs (189 to 193 atoms): 224 to 256 s each on 16 vCPUs (AMD EPYC).", "rev-vdW-DF2 single point on a slab in our DFT code, with a search for lower electronic states (189 atoms): 169 s on 16 vCPUs (AMD EPYC).", "rev-vdW-DF2 force constants of an adsorbate by finite differences in our DFT code (193 atoms): 1,603 s on 16 vCPUs (Intel Xeon)."]}